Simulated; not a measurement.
{"formula": "Mg2MnAu8", "space_group": "C2/m", "property": "electric field gradients and quadrupole couplings", "method": {"name": "r²SCAN", "program": "dft", "known_error": "These runs use the DFT code's usual PAW data, as the ground state did."}, "notes": ["The gradients are for atoms at rest. Vzz is the tensor's principal value of largest size. A coupling is the size of eQVzz/h, for the isotope's tabulated quadrupole moment Q (Stone, IAEA, INDC(NDS)-0833, 2021). A site's number counts its element's sites in the structure's order.", "Spin–orbit coupling is left out, which can move the gradients at and beside Au. In our tests it moved some heavy elements' by next to nothing, and Bi's in Bi₂Se₃ by over half.", "The gradients are those of the magnetic state, whose order, uneven filling of the orbitals or slight distortion can give a site a gradient or an asymmetry that the structure's symmetry forbids. Where it makes a site's atoms differ, the largest is given. An NQR line leaves out the hyperfine field of that order, which would split it.", "The remaining notes are on the crystal's structure and ground state.", "r²SCAN can give a metal moments that are too large, or that the real one lacks, and can choose the wrong order."], "caution": "Some of these results are doubtful; see the notes after them.", "values": {"sites": {"Mg": {"Vzz_1e21_V_per_m2": 0.4, "asymmetry": 0.39, "isotope": "25Mg", "quadrupole_coupling_size_MHz": 1.94, "highest_NQR_line_MHz": 0.565}, "Mn": {"Vzz_1e21_V_per_m2": -1.13, "asymmetry": 0.62, "isotope": "55Mn", "quadrupole_coupling_size_MHz": 9.0, "highest_NQR_line_MHz": 2.54}, "Au1": {"Vzz_1e21_V_per_m2": 8.82, "asymmetry": 0.28, "Vzz_axis": "at 53° to its shortest bond (to Mg)", "isotope": "197Au", "quadrupole_coupling_size_MHz": 117, "highest_NQR_line_MHz": 59.1}, "Au2": {"Vzz_1e21_V_per_m2": -1.72, "asymmetry": 0.98, "isotope": "197Au", "quadrupole_coupling_size_MHz": 22.7, "highest_NQR_line_MHz": 13.0}, "Au3": {"Vzz_1e21_V_per_m2": 11.3, "asymmetry": 0.99, "isotope": "197Au", "quadrupole_coupling_size_MHz": 150, "highest_NQR_line_MHz": 86.3}, "Au4": {"Vzz_1e21_V_per_m2": -4.46, "asymmetry": 0.88, "Vzz_axis": "at 49° to its shortest bond (to Mg)", "isotope": "197Au", "quadrupole_coupling_size_MHz": 59.0, "highest_NQR_line_MHz": 33.1}}}, "structure": {"cell": {"a": 14.681, "b": 4.109, "c": 6.571, "beta": 107.03}, "sites": [["Mg", "4i", 0.2792, 0, 0.3467], ["Mn", "2a", 0, 0, 0], ["Au", "4i", 0.099, 0, 0.4477], ["Au", "4i", 0.1773, 0, 0.9086], ["Au", "4i", 0.3582, 0, 0.8098], ["Au", "4i", 0.4592, 0, 0.2693]], "relaxed_in": "r²SCAN", "starting_structure": "a calculated one from the Alexandria database"}, "ground_state": {"method": "r²SCAN", "program": "dft", "energy_above_hull_meV_per_atom": 31, "magnetic_order": "ferromagnetic", "kind_of_order_is_decided_in_this_method": false}, "notes_on_the_results": {"notes": ["At Au2, a coarser mesh of k-points changes the gradient by 6%.", "By Löwdin's projections in the DFT code, Au1's d orbitals hold 9.79 electrons, and dxy + dx²−y² − (dxz + dyz)/2 − dz² is −0.01, with z along the axis of Vzz; Au3's d orbitals hold 9.78 electrons, and dxy + dx²−y² − (dxz + dyz)/2 − dz² is −0.01, with z along the axis of Vzz; Au4's d orbitals hold 9.77 electrons, and dxy + dx²−y² − (dxz + dyz)/2 − dz² is 0.00, with z along the axis of Vzz. These counts move charge from anions to cations, so they compare only between sites with like neighbours, and to about 0.03 electron. A positive imbalance makes Vzz more positive, but uneven p orbitals, which aren't counted, often outweigh it.", "The gradient at Au1, Au2, Au3 and Au4 is less sure than the known error says. Those of linear gold(I) were 11 to 38% too small, and those of square-planar gold(III) up to 1.9 mm/s off, most of all where the measured one is near zero.", "At Mg and Mn, a coarser mesh of k-points may change the gradient by up to a quarter, or by 0.04 × 10²¹ V/m² where it is small.", "Where the asymmetry is near 1, Vzz's sign and axis say little.", "The remaining notes are on the crystal's structure and ground state.", "The crystal's relaxation began in space group Immm with 11 atoms in the primitive cell, and didn't keep that symmetry.", "The magnetic order is undecided, since an order that lay near or below parallel spins in rougher runs has no final run on this structure."]}, "run_times": {"this_property": ["r²SCAN single point with electric field gradients (22 atoms, 540 k-points, spin-polarised): 11 min on 16 vCPUs (Intel Xeon).", "r²SCAN single point with electric field gradients on a coarser k-mesh as a check (22 atoms, 240 k-points, spin-polarised): 3.6 min on 16 vCPUs (Intel Xeon).", "r²SCAN single point (22 atoms, 288 k-points, spin-polarised): 4.5 min on 16 vCPUs (Intel Xeon).", "Together these used 5.1 vCPU-hours."]}}